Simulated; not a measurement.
{"formula": "Y2Fe2Si2B", "space_group": "C2/m", "property": "electric field gradients and quadrupole couplings", "method": {"name": "r²SCAN", "program": "dft", "known_error": "In our tests on 74 crystals, none a known magnet or with a U, 83 quadrupole couplings lay typically 10% from the measured ones, but small ones can be far off, and in four salts with nearly degenerate d orbitals Fe's Mössbauer splittings were mostly 1.6 to 3 times too large."}, "notes": ["The gradients are for atoms at rest. Vzz is the tensor's principal value of largest size. A coupling is the size of eQVzz/h, for the isotope's tabulated quadrupole moment Q (Stone, IAEA, INDC(NDS)-0833, 2021).", "The gradients are those of the magnetic state, whose order, uneven filling of the orbitals or slight distortion can give a site a gradient or an asymmetry that the structure's symmetry forbids. Where it makes a site's atoms differ, the largest is given. An NQR line leaves out the hyperfine field of that order, which would split it.", "The remaining notes are on the crystal's structure and ground state.", "r²SCAN puts the magnetic metals Cr, Fe and Co too low in energy beside many of their compounds, so one that has been made can seem unstable, most of all where that element is among its competing phases.", "r²SCAN can give a metal moments that are too large, or that the real one lacks, and can choose the wrong order."], "caution": "Some of these results are doubtful; see the notes after them.", "structure": {"cell": {"a": 10.48, "b": 4.038, "c": 6.84, "beta": 129.22}, "sites": [["Y", "4i", 0.4404, 0, 0.1791], ["Fe", "4i", 0.2089, 0, 0.3159], ["Si", "4i", 0.1657, 0, 0.6059], ["B", "2a", 0, 0, 0]], "relaxed_in": "r²SCAN", "starting_structure": "a calculated one, made by putting other elements into a structure from the Materials Project or the Crystallography Open Database and relaxing it with the learned potential PET-OMat"}, "values": {"sites": {"Y": {"Vzz_1e21_V_per_m2": 1.23, "asymmetry": 0.15}, "Fe": {"Vzz_1e21_V_per_m2": 3.46, "asymmetry": 0.76}, "Si": {"Vzz_1e21_V_per_m2": 4.49, "asymmetry": 0.78}, "B": {"Vzz_1e21_V_per_m2": -1.67, "asymmetry": 0.41, "Vzz_axis": "towards a neighbouring Fe", "isotope": "11B", "quadrupole_coupling_size_MHz": 1.64, "highest_NQR_line_MHz": 0.841}}}, "ground_state": {"method": "r²SCAN", "program": "dft", "energy_above_hull_meV_per_atom": 46, "magnetic_order": "antiferromagnetic"}, "notes_on_the_results": {"notes": ["By Löwdin's projections, B's p orbital along the axis of Vzz holds 0.95 electrons, and the two across it 0.85 each on average. These counts move charge from anions to cations, so they compare only between sites with like neighbours, and to about 0.03 electron. In our tests an imbalance of under 0.2 electron followed the gradient poorly.", "At Y, Fe and Si, a coarser mesh of k-points may change the gradient by up to a quarter, or by 0.04 × 10²¹ V/m² where it is small."]}, "run_times": {"this_property": ["r²SCAN single point with electric field gradients, 2 runs (7 atoms, spin-polarised): 3.4 min (1,792 k-points) and 4.7 min (3,600 k-points) on 16 vCPUs (AMD EPYC).", "r²SCAN single point (7 atoms, 768 k-points, spin-polarised): 77 s on 16 vCPUs (AMD EPYC).", "Together these used 2.5 vCPU-hours."]}}